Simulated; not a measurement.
{"formula": "YZr5", "space_group": "Cm", "property": "orbital make-up of the electronic states", "method": {"name": "r²SCAN, with Löwdin's projections of the states", "program": "our DFT code", "known_error": "In our tests on 61 crystals, our DFT code and VASP agreed within 0.05 eV on a centre and 1 point on a share nine times in ten, but another choice of orbitals often changes a share by 10 to 60% of itself, and typically moves a centre by 0.1 eV, or by 0.3 for an early metal's d and 0.7 for a metal's p."}, "notes": ["Our DFT code projects the states on free atoms' orbitals, made orthogonal by Löwdin's method, and our own script averages over energy, so counts and shares are approximate.", "A shell's centre is the mean energy of the middle 80% of its filled states, over all its element's atoms, and its marks are the means around their 10% and 90% points. Its count includes its share of the bonds, so a formally empty shell has one too.", "Energies are from the Fermi level, and states are counted down to −17 eV. A shell may have gaps between its marks, so its centre is a mean and needn't be a level. Weight in a distant band can pull a mark far out, and the centre too.", "Densities of states are of both spins, and are converged to about 5%, except beside narrow peaks and in dips. Those at the Fermi level are averaged over about 0.1 eV, so beside a steep edge they take in its tail.", "The rest of the states lies in shells that aren't named, such as most elements' outer s, or in no orbital, as between the atoms. Most metals' empty p shells aren't projected on, so their neighbours' counts and shares take in part of that weight.", "The d shell of Y is wide enough to take in part of the neighbours' states, so its weight in the filled states and at the Fermi level can be too high."], "caution": "The crystal's structure or ground state is in some doubt; see the notes after the results.", "structure": {"cell": {"a": 11.91, "b": 3.295, "c": 7.741, "beta": 103.21}, "sites": [["Y", "2a", 0, 0, 0], ["Zr", "2a", 0.0526, 0, 0.6057], ["Zr", "2a", 0.3259, 0, 0.659], ["Zr", "2a", 0.3879, 0, 0.2863], ["Zr", "2a", 0.6686, 0, 0.3381], ["Zr", "2a", 0.7257, 0, 0.9435]], "relaxed_in": "r²SCAN", "starting_structure": "a calculated one from the Alexandria database"}, "values": {"filled_shells": {"Y 4d": {"electrons_per_atom": 2.3, "centre_eV": -1.31, "lower_mark_eV": -2.6, "upper_mark_eV": -0.3}, "Zr 4d": {"electrons_per_atom": 3.0, "centre_eV": -1.35, "lower_mark_eV": -2.5, "upper_mark_eV": -0.4}}, "states_at_the_fermi_level_per_eV_per_atom": 0.67, "mean_states_per_eV_per_atom_in_ranges_from_the_fermi_level": {"−1.5 to 0 eV": 1.21, "−0.3 to 0 eV": 0.83, "0 to 0.3 eV": 0.77, "0 to 1.5 eV": 1.46}, "shares_at_the_fermi_level_percent": {"Zr 4d": 78, "Y 4d": 11, "the rest": 11}, "states_at_the_fermi_level_per_eV_per_atom_of_its_element": {"Y 4d": 0.45, "Zr 4d": 0.62}}, "ground_state": {"method": "r²SCAN", "program": "our DFT code", "energy_above_hull_meV_per_atom": 64, "magnetic_order": "none"}, "notes_on_the_results": {"notes": ["Within 1.5 eV of the Fermi level the density of states, per eV and atom and averaged over about 0.1 eV, is highest (1.86) at the upper end of that range. Within 1.5 eV of the Fermi level it is lowest (0.66) at +0.05 eV.", "The remaining notes are on the crystal's structure and ground state.", "Another structure of this formula, one from OQMD in space group P-62m, lies 16 meV per atom below the crystal."]}, "run_times": {"this_property": ["Our DFT code, r²SCAN single point with density of states (6 atoms, 605 k-points, 3,969-point k-mesh for the density of states): 1.8 min on 16 vCPUs (Intel Xeon)."]}}